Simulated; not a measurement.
{"formula": "LiPN2", "space_group": "P4_32_12", "property": "band gap", "method": {"name": "HSE06, without phonons or spin–orbit coupling, but for the values that name the coupling", "program": "dft", "known_error": "In our tests on crystals other than halides to which it gave 4 to 6 eV, HSE06 missed 14 measured band gaps by 0.4 eV on average, nearly always too narrow, and 28 edges of absorption by as much, either way."}, "notes": ["HSE06's band edges were sought on its k-mesh, at points where the ground state's bands lie at or near their edges, and where its own levels pointed to a narrower gap. So a place that symmetry doesn't fix is usually taken from those bands, and is only rough.", "Coordinates of k are in the reciprocal axes of the conventional cell."], "structure": {"cell": {"a": 4.829, "c": 6.44}, "sites": [["Li", "4a", 0.1998, 0.1998, 0], ["P", "4a", 0.8137, 0.8137, 0], ["N", "8b", 0.1474, 0.7754, 0.0409]], "relaxed_in": "r²SCAN", "starting_structure": "a calculated one from the Open Quantum Materials Database"}, "values": {"band_gap_eV": 5.84, "gap_type": "indirect", "valence_top_at": "Γ", "conduction_bottom_at": "near k = (0, 0, 0.19)", "least_direct_gap_eV": 5.92, "least_direct_gap_at": "near k = (0, 0, 0.12)", "band_gap_with_spin_orbit_eV": 5.83}, "ground_state": {"method": "r²SCAN", "program": "dft", "energy_above_hull_meV_per_atom": 19, "band_gap_eV": 5.0, "magnetic_order": "none"}, "notes_on_the_results": {"notes": ["At their nearest, the two edges' k-points lie 0.18 Å⁻¹ apart.", "The gap with spin–orbit coupling is HSE06's, less the 0.01 eV that the coupling takes from the gap in r²SCAN on this structure.", "The remaining notes are on the crystal's structure and ground state.", "The crystal lies 19 meV per atom above another structure of this formula, a measured one (COD 1540914) in space group I-42d."]}, "run_times": {"this_property": ["HSE06 single point with band energies (16 atoms, 32 k-points, bands at 3 k-points): 13 s on 16 vCPUs (Intel Xeon).", "r²SCAN+SOC single point with band energies (16 atoms, 64 k-points, with a search for the band edges over many further k-points): 42 s on 16 vCPUs (Intel Xeon).", "Together these used 15 vCPU-minutes.", "Of these, the runs added for a study of the band edges with spin–orbit coupling (methods run: r²SCAN+SOC) used 11 vCPU-minutes.", "A calculation may also rest on runs that weren't added for it."]}}